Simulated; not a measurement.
{"formula": "CrB2O6", "space_group": "Ibam", "property": "refractive index and optical absorption", "method": {"name": "r²SCAN by independent particles, moved to HSE06's gap, without excitons, local fields, phonons or spin–orbit coupling", "program": "dft", "known_error": "In our tests on 54 crystals with direct gaps over 1.2 eV, it missed the refractive index measured below the gap by 3% on average, while Abbe numbers were about a quarter too high, and absorption near the edge was often only half the measured."}, "notes": ["The chromate ion also absorbs light below this gap, by an excitation within the ion, so the gap is no edge of absorption. The onsets and the Abbe number are then too high, and the index too low.", "The onsets share the error of HSE06's gap. We have no test on chromates, and in our tests on 35 oxides of other early transition metals with wide gaps, HSE06 lay 1.0 eV above the measured edge of absorption on average.", "Coordinates of k are in the reciprocal axes of the conventional cell.", "The remaining notes are on the crystal's structure and ground state.", "The gap in r²SCAN is typically 20 to 30% too narrow, by our tests."], "values": {"refractive_index_at_long_wavelengths": 2.18, "electronic_permittivity": 4.75, "refractive_index_at_589_nm": 2.36, "refractive_index_at_589_nm_by_polarisation": {"along a": 2.12, "along b": 2.4, "along c": 2.53}, "birefringence_at_long_wavelengths": 0.286, "birefringence_at_589_nm": 0.416, "abbe_number": null, "onset_of_direct_absorption_at_1_per_μm_eV": 2.74, "onset_above_band_gap_eV": 0.0, "onset_of_direct_absorption_at_10_per_μm_eV": 3.04, "direct_absorption_at_589_nm_per_μm": 0, "efficiency_of_an_ideal_solar_cell_0.5_μm_thick_by_direct_absorption_percent": 8.0}, "structure": {"cell": {"a": 4.385, "b": 10.052, "c": 8.653}, "sites": [["Cr", "4a", 0, 0, 0.25], ["B", "8j", 0.1337, 0.1857, 0], ["O", "8j", 0.1833, 0.7979, 0], ["O", "16k", 0.2172, 0.0936, 0.139]], "relaxed_in": "r²SCAN", "starting_structure": "a calculated one from the Alexandria database"}, "ground_state": {"method": "r²SCAN", "program": "dft", "energy_above_hull_meV_per_atom": 86, "magnetic_order": "none"}, "notes_on_the_results": {"notes": ["Every transition is moved up by 1.07 eV, which makes the least direct gap 2.74 eV, as in HSE06. That is also its band gap.", "The transition across r²SCAN's least direct gap, at the zone-boundary point k = (0, 1, 0), is weak: its Kane energy 2|p|²/m is 0.21 eV, as a mean over polarisations (0.00 along a, 0.00 along b and 0.62 along c). The first transition at that point whose mean Kane energy is 1 eV or more lies 2.55 eV higher.", "Some polarisation reaches 1 per μm at 2.74 eV, and at 2.95 eV all of them do, a spread of 0.21 eV. By axis, it is first reached at 2.93 eV along a, 2.95 eV along b and 2.74 eV along c.", "Up to 10 eV, the mean ε₂, smoothed by 0.1 eV, has 5 peaks, of which the lowest in energy and the most prominent are 4.7 at 3.4 eV, 6.0 at 5.3 eV, 5.9 at 6.1 eV and 2.5 at 8.9 eV.", "The mean index rises by 0.2080 from 656 to 486 nm, for an Abbe number of 6.5, which doesn't count, since the crystal absorbs at or near those wavelengths.", "Sunlight (AM1.5G) offers 3.7 mA/cm² above the band gap of 2.74 eV, of which a film 500 nm thick on a mirror, with no reflection at its front, absorbs 3.6. With only the radiative loss of a perfect absorber with that gap, a film's efficiency would be 8.0%."]}, "run_times": {"this_property": ["HSE06 single point with band energies (18 atoms, 81 k-points, bands at 5 k-points): 27 s on 16 vCPUs (AMD EPYC).", "r²SCAN single point with independent-particle optics, 2 runs (18 atoms, 135 k-points): 14 s (1 k-point for the optics, 35 empty bands) and 2.7 min (56 empty bands, k·p interpolation between the k-points) on 4 vCPUs (AMD EPYC).", "Together these used 19 vCPU-minutes."]}}